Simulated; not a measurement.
{"formula": "Yb2Fe17", "space_group": "P6_3/mmc", "property": "electric field gradients and quadrupole couplings", "method": {"name": "r²SCAN", "program": "dft", "known_error": "In our tests on 74 crystals, none a known magnet or with a U, 83 quadrupole couplings lay typically 10% from the measured ones, but small ones can be far off, and in four salts with nearly degenerate d orbitals Fe's Mössbauer splittings were mostly 1.6 to 3 times too large."}, "notes": ["The gradients are for atoms at rest. Vzz is the tensor's principal value of largest size. A site's number counts its element's sites in the structure's order.", "Spin–orbit coupling is left out, which can move the gradients at and beside Yb. In our tests it moved some heavy elements' by next to nothing, and Bi's in Bi₂Se₃ by over half.", "The gradients are those of the magnetic state, whose order, uneven filling of the orbitals or slight distortion can give a site a gradient or an asymmetry that the structure's symmetry forbids. Where it makes a site's atoms differ, the largest is given.", "The remaining notes are on the crystal's structure and ground state.", "r²SCAN binds trivalent Yb too weakly, by about 0.6 eV for each Yb atom beyond its usual error, and divalent YbCl₂ by 0.4, in our tests against measurement. It also puts Yb's filled 4f levels too high, which narrows the gap of a compound of divalent Yb or closes it. r²SCAN puts the magnetic metals Cr, Fe and Co too low in energy beside many of their compounds, so one that has been made can seem unstable, most of all where that element is among its competing phases.", "r²SCAN can give a metal moments that are too large, or that the real one lacks, and can choose the wrong order."], "caution": "Some of these results are doubtful; see the notes after them.", "values": {"sites": {"Yb1": {"Vzz_1e21_V_per_m2": null}, "Yb2": {"Vzz_1e21_V_per_m2": null}, "Fe1": {"Vzz_1e21_V_per_m2": 0.28, "asymmetry": 0.0, "Vzz_axis": "along c (towards a neighbouring Fe)"}, "Fe2": {"Vzz_1e21_V_per_m2": 3.48, "asymmetry": 0.59, "Vzz_axis": "at 74° to its shortest bond (to Fe)"}, "Fe3": {"Vzz_1e21_V_per_m2": 4.44, "asymmetry": 0.58, "Vzz_axis": "at right angles to c"}, "Fe4": {"Vzz_1e21_V_per_m2": -7.34, "asymmetry": 0.12, "Vzz_axis": "at right angles to c"}}}, "structure": {"cell": {"a": 8.503, "c": 8.32}, "sites": [["Yb", "2b", 0, 0, 0.25], ["Yb", "2c", "1/3", "2/3", 0.25], ["Fe", "4f", "1/3", "2/3", 0.605], ["Fe", "6g", 0.5, 0, 0], ["Fe", "12j", 0.3749, 0.046, 0.25], ["Fe", "12k", 0.1659, 0.3318, 0.0217]], "relaxed_in": "r²SCAN", "starting_structure": "a calculated one from the Materials Project"}, "ground_state": {"method": "r²SCAN", "program": "dft", "energy_above_hull_meV_per_atom": 58, "magnetic_order": "ferromagnetic"}, "notes_on_the_results": {"notes": ["In 10²¹ V/m², Vzz comes out as +4.16 (asymmetry 0.00) at Yb1 and −6.68 (asymmetry 0.00) at Yb2. That isn't given as a value, since the f shell may be partly filled, and this calculation can't be relied on for which of its orbitals are filled.", "At Fe1, a coarser mesh of k-points changes the gradient by 18%.", "By Löwdin's projections, Fe2's d orbitals hold 6.82 electrons, and dxy + dx²−y² − (dxz + dyz)/2 − dz² is +0.01, with z along the axis of Vzz; Fe3's d orbitals hold 6.74 electrons, and dxy + dx²−y² − (dxz + dyz)/2 − dz² is +0.11, with z along the axis of Vzz; Fe4's d orbitals hold 6.73 electrons, and dxy + dx²−y² − (dxz + dyz)/2 − dz² is −0.15, with z along the axis of Vzz. These counts move charge from anions to cations, so they compare only between sites with like neighbours, and to about 0.03 electron. A positive imbalance makes Vzz more positive, but uneven p orbitals, which aren't counted, often outweigh it."]}, "run_times": {"this_property": ["r²SCAN single point with electric field gradients, 2 runs (38 atoms, spin-polarised): 6.3 min (5×5×5 k-mesh) and 8.4 min (252 k-points) on 16 vCPUs (Intel Xeon).", "r²SCAN single point (38 atoms, 6×6×6 k-mesh, spin-polarised): 15 min on 16 vCPUs (Intel Xeon).", "Together these used 7.9 vCPU-hours."]}}